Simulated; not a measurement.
{"formula": "TiRhIrIn", "space_group": "F-43m", "property": "plasma frequency and Fermi velocity", "method": {"name": "r²SCAN", "program": "The DFT code and BoltzTraP2 26.3.1", "known_error": "In our tests on 28 metals, its plasma frequencies missed the measured ones by 13% in the median and were mostly too high, most of all in the magnets Fe and FeSn, at 1.7 and 2.6 times the measured."}, "notes": ["BoltzTraP2 interpolated the bands from 120 irreducible k-points. The sums over the Fermi surface are at 300 K, without spin–orbit coupling. The plasma frequency is Drude's, unscreened. All electrons are taken to have one mean free path λ, which isn't calculated. Correlations that make electrons heavier are left out.", "These are the figures of the magnetic order that is given, and can change much with that order.", "The remaining notes are on the crystal's structure and ground state.", "The magnetic orders were compared without spin–orbit coupling, which is strong on Rh, and can change which is lowest."], "caution": "The crystal's structure or ground state is in some doubt; see the notes after the results.", "structure": {"cell": {"a": 6.31}, "sites": [["Ti", "4a", 0, 0, 0], ["Rh", "4c", 0.25, 0.25, 0.25], ["Ir", "4d", 0.75, 0.75, 0.75], ["In", "4b", 0.5, 0.5, 0.5]], "relaxed_in": "r²SCAN", "starting_structure": "a calculated one from the Alexandria database"}, "values": {"plasma_frequency_eV": 3.11, "rms_fermi_velocity_1e5_m_per_s": 3.43, "resistivity_times_mean_free_path_1e-16_ohm_m2": 18.4, "spin_polarisation_of_current_percent": 52}, "ground_state": {"method": "r²SCAN", "program": "dft", "energy_above_hull_meV_per_atom": 70, "magnetic_order": "ferromagnetic"}, "notes_on_the_results": {"notes": ["The mean plasma frequency is 2.72 eV for the majority spin and 1.52 eV for the minority spin, which add in squares. In these sums the two spins have 0.31 and 0.19 states per eV and atom, with root-mean-square velocities of 3.81 and 2.71 × 10⁵ m/s. With one relaxation time, the current's spin polarisation is 52%, in favour of the majority spin.", "The remaining notes are on the crystal's structure and ground state.", "DFT often gives a metal weak moments that the real one lacks, so this one's may not be real."]}, "run_times": {"this_property": ["r²SCAN single point with band energies, 2 runs (4 atoms, 3,456 k-points, spin-polarised): 28 s (bands at 56 k-points) and 33 s (bands at 120 k-points) on 4 vCPUs (Intel Xeon).", "r²SCAN single point with band energies (4 atoms, 3,456 k-points, bands at 320 k-points, spin-polarised): 27 s on 16 vCPUs (Intel Xeon).", "BoltzTraP2, band interpolation and Boltzmann transport, 2 runs (4 atoms, 11 bands): 5 s (56 irreducible k-points) and 6 s (120 irreducible k-points) on 4 vCPUs (AMD EPYC).", "Together these used 12 vCPU-minutes."]}}